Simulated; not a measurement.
{"formula": "Ni3MnSe6", "space_group": "R3", "property": "relaxed structure and formation energy", "method": {"name": "r²SCAN", "program": "dft", "known_error": "On magnetic metals in our tests, it missed measured formation enthalpies by 0.08 eV per atom and volumes by 2% on average. Its competing phases and elements may have used any of our builds. Put on one zero, their energies agreed within 0.13 meV per atom in nine of ten, but about one magnetic run in fifty ended in another state."}, "notes": ["A learned potential took the relaxation's first steps, and DFT finished it. No distortion of lower symmetry was looked for, except any that an order of spins or orbitals brings, so the crystal may be unstable against one.", "The hull is built from a list of measured and predicted phases of these elements, in the same method. Most of those were relaxed by a learned potential and then loosely by DFT, which in a few left the potential's cell as it was.", "In our tests the cohesive energies of 22 transition metals missed by 0.4 eV per atom on average, and a compound carries its elements' errors in proportion.", "The states at the Fermi level are averaged over about 0.1 eV.", "A label such as Ni1 counts that element's sites, in the structure's order.", "Our list of phases has no other structure of this formula, so none was compared.", "A non-collinear magnetic order, of which none was calculated, may be lower.", "Without a U, r²SCAN can turn an insulating sulfide or selenide with moments into a metal, as r²SCAN did GaV₄S₈ in our tests, though most such metals had no gap in HSE06 either.", "r²SCAN can give a metal moments that are too large, or that the real one lacks, and can choose the wrong order."], "caution": "Some of these results are doubtful; see the notes after them.", "structure": {"cell": {"a": 6.207, "c": 16.355}, "sites": [["Ni", "3a", 0, 0, 0], ["Ni", "3a", 0, 0, 0.1917], ["Ni", "3a", 0, 0, 0.5013], ["Mn", "3a", 0, 0, 0.6912], ["Se", "9b", 0.0041, 0.6883, 0.5946], ["Se", "9b", 0.0092, 0.3092, 0.0964]], "relaxed_in": "r²SCAN", "before_relaxation": {"source": "a calculated one from the Alexandria database", "space_group": "R3", "cell": {"a": 6.254, "c": 15.905}, "sites": [["Ni", "3a", 0, 0, 0], ["Ni", "3a", 0, 0, 0.1909], ["Ni", "3a", 0, 0, 0.5017], ["Mn", "3a", 0, 0, 0.6879], ["Se", "9b", 0.0029, 0.6857, 0.5946], ["Se", "9b", 0.0045, 0.3133, 0.0954]]}}, "values": {"formation_energy_eV_per_atom": -0.382, "energy_above_hull_meV_per_atom": 81, "cohesive_energy_eV_per_atom": 3.62, "band_gap_eV": 0.0, "states_at_fermi_level_per_eV_per_atom": 0.37, "unenhanced_sommerfeld_coefficient_mJ_per_K2_per_mol_of_atoms": 0.88, "density_g_per_cm3": 6.43, "volume_Å3_per_atom": 18.19, "magnetic_order": "antiferromagnetic", "kind_of_order_is_decided_in_this_method": false, "net_moment_μB_per_formula_unit": 0.0, "dimensions_of_bonding": 3, "is_polar": true, "nearest_neighbours_Å": {"Ni–Se": 2.42, "Mn–Se": 2.5}, "neighbours": {"Ni1": "6 Se (3 at 2.42 and 3 at 2.46 Å) [NiSe₆ octahedron, angles 83 to 98°]", "Ni2": "6 Se (3 at 2.43 and 3 at 2.45 Å) [NiSe₆ octahedron, angles 84 to 100°]", "Ni3": "6 Se (3 at 2.42 and 3 at 2.47 Å) [NiSe₆ octahedron, angles 85 to 99°]", "Mn": "6 Se (3 at 2.50 and 3 at 2.51 Å) [MnSe₆ octahedron, angles 85 to 100°]", "Se1": "3 Ni (1 at 2.42, 1 at 2.43 and 1 at 2.47 Å) and 1 Mn at 2.51 Å", "Se2": "3 Ni (1 at 2.42, 1 at 2.45 and 1 at 2.46 Å) and 1 Mn at 2.50 Å"}, "shortest_distances_of_other_pairs_Å": {"Ni–Mn": 3.11, "Ni–Ni": 3.13}, "lowest_mixture_of_other_formulas": [{"formula": "NiSe2", "space_group": "Pa-3", "share_of_atoms": 0.45, "formation_energy_eV_per_atom": -0.325, "structure_is_from": "the Materials Project"}, {"formula": "Ni3Se4", "space_group": "Fd-3m", "share_of_atoms": 0.35, "formation_energy_eV_per_atom": -0.368, "structure_is_from": "the Materials Project"}, {"formula": "MnSe", "space_group": "F-43m", "share_of_atoms": 0.2, "formation_energy_eV_per_atom": -0.94, "structure_is_from": "the Materials Project"}], "energy_above_that_mixture_meV_per_atom": 81}, "notes_on_the_results": {"notes": ["Through its 6 Se, Ni1 shares a face with 1 Ni, edges with 3 Mn, and corners with 9 Ni (Ni–Se–Ni 123 to 135°). Through its 6 Se, Ni2 shares a face with 1 Ni, edges with 3 Ni, and corners with 3 Ni (Ni–Se–Ni 123°) and 6 Mn. Through its 6 Se, Ni3 shares a face with 1 Mn, edges with 3 Ni, and corners with 6 Ni (Ni–Se–Ni 133 to 135°) and 3 Mn. Through its 6 Se, Mn shares a face with 1 Ni, edges with 3 Ni, and corners with 9 Ni.", "The formation energy is relative to ferromagnetic fcc Ni, antiferromagnetic δ-Mn (lower in r²SCAN than its usual form) and trigonal Se.", "The MnSe in the mixture lies 40 meV per atom below its usual form, which is in space group Fm-3m (COD 1541251).", "The magnetic order is undecided, since the lowest states are too close to rank with confidence.", "In its magnetic order, a distortion strains the crystal by up to 0.3% and shifts atoms by up to 0.03 Å, which is averaged out in the structure that is given. Before that averaging, Ni2 has 6 Se at 2.43 to 2.47 Å; Mn has 6 Se at 2.48 to 2.52 Å."]}, "run_times": {"relaxation_and_ground_state": ["The learned potential PET-OMat, first guess at the structure, which DFT may not use (10 atoms): 10 s on 4 vCPUs (AMD EPYC).", "r²SCAN single point (10 atoms, 4×4×4 k-mesh, spin-polarised): 6.9 min on 4 vCPUs (Intel Xeon).", "r²SCAN relaxation, 7 runs (spin-polarised): from 18 s (10 atoms, 6×6×6 k-mesh, 6 steps) to 1.9 min (20 atoms, 256 k-points, 4 steps) on 16 vCPUs, summing to 7.8 min.", "r²SCAN single point, 44 runs (spin-polarised): from 7 s (10 atoms, 320 k-points, light settings) to 2.4 min (20 atoms, 256 k-points) on 16 vCPUs, summing to 29 min.", "r²SCAN single point (10 atoms, 100 k-points, spin-polarised, light settings): 20 s on 4 vCPUs (Intel Xeon).", "r²SCAN single point with band energies (20 atoms, 256 k-points, bands at 346 k-points, spin-polarised): 3.2 min on 16 vCPUs (AMD EPYC).", "Together these used 11 vCPU-hours."]}}